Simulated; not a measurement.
{"formula": "NbVAl6", "space_group": "P4/mmm", "property": "relaxed structure and formation energy", "method": {"name": "r²SCAN", "program": "dft", "known_error": "On alloys and other crystals with few anions or none in our tests, it missed measured formation enthalpies by 0.05 eV per atom and volumes by 1.5% on average. Its competing phases and elements may have used any of our builds. Put on one zero, their energies agreed within 0.13 meV per atom in nine of ten, but about one magnetic run in fifty ended in another state."}, "notes": ["A learned potential took the relaxation's first steps, and DFT finished it. No distortion of lower symmetry was looked for, except any that an order of spins or orbitals brings, so the crystal may be unstable against one.", "The hull is built from a list of measured and predicted phases of these elements, in the same method. Most of those were relaxed by a learned potential and then loosely by DFT, which in a few left the potential's cell as it was.", "In our tests the cohesive energies of 22 transition metals missed by 0.4 eV per atom on average, and a compound carries its elements' errors in proportion.", "The states at the Fermi level are averaged over about 0.1 eV.", "A label such as Al1 counts that element's sites, in the structure's order.", "The formation energy is relative to bcc Nb, bcc V and fcc Al.", "Our list of phases has no other structure of this formula, so none was compared."], "structure": {"cell": {"a": 3.793, "c": 8.405}, "sites": [["Nb", "1a", 0, 0, 0], ["V", "1d", 0.5, 0.5, 0.5], ["Al", "1b", 0, 0, 0.5], ["Al", "1c", 0.5, 0.5, 0], ["Al", "4i", 0, 0.5, 0.2566]], "relaxed_in": "r²SCAN", "before_relaxation": {"source": "a guess, made by putting other elements into another crystal's structure, and relaxing or resizing it with learned potentials", "space_group": "P4/mmm", "cell": {"a": 3.788, "c": 8.415}, "sites": [["Nb", "1a", 0, 0, 0], ["V", "1d", 0.5, 0.5, 0.5], ["Al", "1b", 0, 0, 0.5], ["Al", "1c", 0.5, 0.5, 0], ["Al", "4i", 0, 0.5, 0.2568]]}}, "values": {"formation_energy_eV_per_atom": -0.403, "energy_above_hull_meV_per_atom": 6, "cohesive_energy_eV_per_atom": 4.48, "band_gap_eV": 0.0, "states_at_fermi_level_per_eV_per_atom": 0.15, "unenhanced_sommerfeld_coefficient_mJ_per_K2_per_mol_of_atoms": 0.36, "density_g_per_cm3": 4.2, "volume_Å3_per_atom": 15.12, "magnetic_order": "none", "dimensions_of_bonding": 3, "is_polar": false, "nearest_neighbours_Å": {"Al–Al": 2.68, "Nb–Al": 2.68, "V–Al": 2.68}, "neighbours": {"Nb": "12 Al (4 at 2.68 and 8 at 2.87 Å) [cuboctahedron]", "V": "12 Al (4 at 2.68 and 8 at 2.79 Å) [cuboctahedron]", "Al1": "4 V at 2.68 Å and 8 Al at 2.79 Å [cuboctahedron]", "Al2": "4 Nb at 2.68 Å and 8 Al at 2.87 Å [cuboctahedron]", "Al3": "8 Al (4 at 2.68, 2 at 2.79 and 2 at 2.87 Å), 2 V at 2.79 Å and 2 Nb at 2.87 Å [cuboctahedron]"}, "shortest_distances_of_other_pairs_Å": {"Nb–Nb": 3.79, "V–V": 3.79}, "lowest_mixture_of_other_formulas": [{"formula": "NbAl3", "space_group": "I4/mmm", "share_of_atoms": 0.5, "formation_energy_eV_per_atom": -0.481, "structure_is_from": "the Materials Project"}, {"formula": "VAl3", "space_group": "I4/mmm", "share_of_atoms": 0.5, "formation_energy_eV_per_atom": -0.336, "structure_is_from": "the Materials Project"}], "energy_above_that_mixture_meV_per_atom": 6}, "notes_on_the_results": {"notes": ["The relaxed crystal is itself among the listed phases, one built by analogy with a form of TaNbAl₆.", "No lower state came from starting with parallel or opposed spins.", "It has no gap, as the valence and conduction bands overlap, by at least 0.26 eV."]}, "run_times": {"relaxation_and_ground_state": ["The learned potential PET-OMat, first guess at the structure, which DFT may not use (8 atoms): 8 s on 4 vCPUs (AMD EPYC).", "r²SCAN single point, 10 runs: from 5 s (8 atoms, 294 k-points, light settings) to 16 s (16 atoms, 196 k-points, spin-polarised, light settings) on 4 vCPUs (AMD EPYC), summing to 93 s.", "r²SCAN single point (16 atoms, 150 k-points, spin-polarised, light settings): 7 s on 16 vCPUs (AMD EPYC).", "r²SCAN relaxation (8 atoms, 294 k-points, 5 steps): 10 s on 4 vCPUs (AMD EPYC).", "r²SCAN single point with band energies, 3 runs (8 atoms, 384 k-points): from 7 s (bands at 10 k-points) to 11 s (bands at 178 k-points) on 4 vCPUs (AMD EPYC), summing to 26 s.", "r²SCAN single point with band energies (8 atoms, 384 k-points, bands at 547 k-points): 11 s on 16 vCPUs (AMD EPYC).", "Together these used 14 vCPU-minutes."]}}